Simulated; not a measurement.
{"what": "The passage of one Sc atom through graphene with a single C vacancy whose 3 rim atoms are replaced by N.", "series": ["Metals through graphene with a single C vacancy whose 3 rim atoms are replaced by N (the metal changes)", "Sc through openings in graphene (the opening changes)"], "method": "Plane-wave PAW DFT in our DFT code, with a smooth cutoff about 510 eV, Gaussian smearing of 0.05 eV, a dipole correction and a search for lower electronic states at each minimum and top. Structures, and every value that names no other method, are from r²SCAN+rVV10 on a shifted 2×2 k-mesh, at its own lattice constant. The values of HSE06+rVV10, rev-vdW-DF2, RPBE are single points at those structures, and not their own minima or saddles. HSE06's rVV10 has our DFT code's own fitted damping. RPBE has no dispersion. Each value under energies includes the change that r²SCAN+rVV10 gave on a shifted 4×4 k-mesh. The periodic cell is neutral, with one guest, and the sheet free-standing, with no substrate, metal film or field. Energies are static, with no zero-point or thermal terms, and with collinear spin and no spin–orbit coupling.", "search": "The learned potential PET-MAD-S 1.6 proposed the structures: it dropped the atom on up to ten spots of each face (or of one, where they're alike) and put it at 16 random places in the sheet, all within 2.3 Å of the defect's middle, and relaxed 15 ways through, of which 2 had their minima relaxed in DFT. The minima and tops given here were then relaxed in r²SCAN+rVV10, with every atom free and the cell fixed, the tops by a climbing elastic band. The atom was also dropped into the widest channel in r²SCAN+rVV10 itself. The path is the lowest over all those hops, which may be joined through copies by symmetry. Hops that looked far lower than the highest weren't climbed. No path was tried on which the atom stays behind in place of one of the sheet's, so a lower route may exist. The landings and the path were chosen on the coarser k-mesh. In choosing the deepest minimum, two more within 0.15 eV of the lowest were also compared on the finer one.", "lab_check": "The barriers are unchecked, as we found no measured one for a metal's passage through a known opening. Against related measurements, mostly on supported sheets or bulk crystals, r²SCAN+rVV10 missed two of our marks. Taking a top under the free atom's energy plus 0.3 eV as passable, it gave 4 of 5 reported outcomes (3 of them inferred with DFT's help), but not the only one that was blocked, Au at bilayer silica. For K on graphene it gave a binding 46% (0.46 eV) stronger, and a height just over 7% lower, than those on graphite, against marks of 25% and 7%. It met our marks on 6 bond lengths in graphene's holes (1.2% off on average; 4 are EXAFS fits of N-doped carbon powders) and on adatoms' sites and magnetism (5 of 6 right, but not Co's site).", "known_errors": "The search can miss a lower path or minimum. A second one, with other random starts and twice the effort, moved 5 of 58 random cases' barriers by over 0.1 eV: one down by 0.4 eV (53%), and four up by 8 to 14%. Another learned potential led DFT to a barrier over 0.1 eV lower in 2 of 27 (by 4 to 5%), and to such a deeper minimum in 1 of 28 (by 7% of its binding). Cells about twice as large moved 10 barriers by 0.05 eV on average (1.5% of their mean, but 45% of the smallest), and their binding energies by up to 7%, though the cases that depend most on the k-mesh weren't among them. In 4 cases VASP, on the same structures, differed by up to 0.02 eV in the barrier (at most 8%) and up to 0.13 eV in the binding energy (29% of that one).", "definitions": "A minimum counts if the guest has pulled none of the sheet's atoms from its place and lies within 3.1 Å of the defect's axis, or else only where no other was found. A landing is the lowest such one that an atom dropped from that side relaxed into, which can lie within the sheet, or at which the proposed paths stopped at over 0.5 Å from the middle on that side, if the way from there has the same top. A barrier is the path's top over that landing, so it leaves out the energy to get away again afterwards. The binding energy is the free atom's and the empty sheet's, less that of the deepest minimum that counts, which needn't lie on the path. A height is over the sheet's middle plane, as that lies about the atom. The solid metal is hcp Sc.", "doubts": ["Some of these results are doubtful; see the notes after them."], "empty_sheet": {"cell": "N3C68", "unstrained_lattice_constant_A": 2.455, "faces_are_alike": true, "widest_straight_channel_radius_to_the_nuclei_A": 1.5, "buckling_A": 0.37, "cell_moment_muB": {"r²SCAN+rVV10": 1.0, "HSE06+rVV10": 1.0, "rev-vdW-DF2": 0.68, "RPBE": 0.87}, "work_function_of_the_upper_face_eV": 4.62, "about": "This is the lowest form that was found from starts near the plain cut. One whose atoms have hopped to other sites could be lower.", "largest_move_as_the_opening_relaxed_A": 0.21}, "free_atom_moment_muB": {"r²SCAN+rVV10": 1.0, "HSE06+rVV10": 1.0, "rev-vdW-DF2": 1.0, "RPBE": 1.0}, "outcome": "In r²SCAN+rVV10 the opening holds the atom 4.8 eV more tightly than the perfect sheet does, so getting away costs more than passing.", "energies": {"barrier_from_above_eV": {"r²SCAN+rVV10": 2.49, "HSE06+rVV10": 2.72, "rev-vdW-DF2": 2.31, "RPBE": 2.12}, "binding_energy_eV": {"r²SCAN+rVV10": 6.31, "HSE06+rVV10": 5.97, "rev-vdW-DF2": 6.24, "RPBE": 5.4}, "top_over_the_free_atom_eV": {"r²SCAN+rVV10": -3.82, "HSE06+rVV10": -3.25, "rev-vdW-DF2": -3.92, "RPBE": -3.28}, "deepest_minimum_over_the_solid_metal_eV": {"r²SCAN+rVV10": -2.11}, "top_over_the_solid_metal_eV": {"r²SCAN+rVV10": 0.38}, "deepest_minimum_over_an_adatom_on_the_perfect_sheet_eV": {"r²SCAN+rVV10": -4.75, "HSE06+rVV10": -4.77, "rev-vdW-DF2": -4.69, "RPBE": -4.54}, "top_over_an_adatom_on_the_perfect_sheet_eV": {"r²SCAN+rVV10": -2.26, "HSE06+rVV10": -2.05, "rev-vdW-DF2": -2.37, "RPBE": -2.42}}, "agreement": {"barrier_from_above": "The 4 functionals span 0.60 eV (24% of r²SCAN+rVV10's value), and agree on the sign.", "binding_energy": "The 4 functionals span 0.91 eV (14% of r²SCAN+rVV10's value), and agree on the sign.", "top_over_the_free_atom": "The 4 functionals span 0.67 eV (18% of r²SCAN+rVV10's value), and agree on the sign."}, "rates": {"about": "log₁₀ of the passages a second of an atom at the upper landing, by Arrhenius's law with an assumed, and not calculated, attempt frequency of 10¹³ per second. It leaves out getting away on the far side, and the atom's leaving by easier ways.", "at_100_C": {"r²SCAN+rVV10": -20.6, "HSE06+rVV10": -23.7, "rev-vdW-DF2": -18.2, "RPBE": -15.6, "spread_in_decades": 8.1}, "at_400_C": {"r²SCAN+rVV10": -5.6, "HSE06+rVV10": -7.4, "rev-vdW-DF2": -4.3, "RPBE": -2.9, "spread_in_decades": 4.5}}, "landing_from_above": {"height_A": 1.41, "nearest_neighbours_A": {"N": [2.0, 2.0, 2.0]}, "guest_hirshfeld_moment_muB": 0.54, "guest_bader_charge_e": 1.76, "largest_move_of_a_sheet_atom_A": 0.54, "cell_moment_muB": {"r²SCAN+rVV10": 0.92, "HSE06+rVV10": 1.0, "rev-vdW-DF2": 0.52, "RPBE": 0.55}, "work_function_of_the_upper_face_eV": 2.59}, "top_of_the_path": {"height_A": -1.27, "nearest_neighbours_A": {"N": [1.87, 2.06, 2.1], "C": [2.53]}, "guest_hirshfeld_moment_muB": 0.0, "guest_bader_charge_e": 1.79, "sheet_bonds_opened": ["C–N from 1.33 to 2.12 Å"], "largest_move_of_a_sheet_atom_A": 1.48, "cell_moment_muB": {"r²SCAN+rVV10": 0.0, "HSE06+rVV10": 0.0, "rev-vdW-DF2": 0.0, "RPBE": 0.0}, "work_function_of_the_upper_face_eV": 4.14, "energy_of_bending_the_sheet_alone_eV": 4.72}, "path": {"about": "From above to below, in r²SCAN+rVV10, without the finer mesh. Energies count from the landing from above, and the images' include the smearing's entropy.", "steps": [{"minimum_eV": 0.0, "height_A": 1.41, "nearest_neighbours_A": {"N": [2.0, 2.0, 2.0]}}, {"hop": "climbed", "top_eV": 2.2, "images_height_A": [1.41, 1.22, 1.12, 0.62, -0.24, -0.85, -0.96], "images_eV": [0.0, 0.03, 0.38, 2.21, 1.89, 1.37, 1.3], "images_cell_moment_muB": [1.0, 1.0, 0.0, 0.0, 0.0, 0.0, 0.0]}, {"minimum_eV": 1.29, "height_A": -0.96, "nearest_neighbours_A": {"N": [1.93, 2.12, 2.2], "C": [2.18, 2.45]}}, {"hop": "climbed", "top_eV": 2.46, "images_height_A": [-0.96, -1.27, -1.36, -1.25, -1.37], "images_eV": [1.3, 2.47, 0.11, 0.05, 0.04], "images_cell_moment_muB": [0.0, 0.0, 1.0, 1.0, 1.0]}, {"minimum_eV": 0.0, "height_A": -1.41, "nearest_neighbours_A": {"N": [2.0, 2.0, 2.0]}}], "crosses_this_far_from_the_axis_A": 0.7, "higher_paths_tops_eV": [3.02]}, "structures": {"about": "Cartesian positions in Å, from r²SCAN+rVV10, of the guest and of 24 of the sheet's atoms about its way.", "cell": [[14.728, 0.0, 0.0], [-7.364, 12.755, 0.0], [0.0, 0.0, 14.0]], "empty": ["N 1.30 -0.75 -0.04", "C -1.17 2.14 -0.05", "N -0.01 1.50 -0.17", "C -1.22 3.56 -0.01", "C 1.27 -2.08 0.02", "C 2.47 -2.84 0.02", "C 2.44 -0.06 -0.05", "C 3.70 -0.72 -0.03", "C 1.16 2.13 -0.10", "C 2.41 1.39 -0.09", "C 0.00 4.27 -0.02", "C 1.22 3.56 -0.03", "C 3.70 -2.13 0.00", "C 3.64 2.10 -0.06", "C -3.69 -0.72 0.01", "C -3.69 -2.13 0.02", "C -2.47 -2.83 0.03", "C -2.44 -0.05 0.07", "N -1.30 -0.74 0.20", "C -3.65 2.10 0.01", "C -2.41 1.39 0.01", "C 0.00 -4.20 0.05", "C -1.26 -2.08 0.10", "C 0.00 -2.78 0.07"], "landing_from_above": ["Sc 0.00 0.00 1.63", "N 1.34 -0.78 0.37", "C -1.21 2.17 0.17", "N 0.00 1.56 0.36", "C -1.23 3.56 0.01", "C 1.27 -2.13 0.18", "C 2.47 -2.85 0.03", "C 2.48 -0.03 0.19", "C 3.70 -0.71 0.03", "C 1.21 2.17 0.17", "C 2.43 1.40 0.17", "C 0.00 4.27 -0.02", "C 1.23 3.56 0.01", "C 3.70 -2.13 -0.01", "C 3.67 2.12 0.06", "C -3.70 -0.71 0.03", "C -3.70 -2.13 -0.01", "C -2.47 -2.85 0.02", "C -2.48 -0.04 0.19", "N -1.35 -0.78 0.37", "C -3.67 2.12 0.06", "C -2.43 1.40 0.17", "C 0.00 -4.23 0.05", "C -1.27 -2.13 0.18", "C 0.00 -2.80 0.17"], "top_of_the_path": ["Sc -0.29 0.04 -1.65", "N 1.32 -0.73 -0.54", "C -1.37 2.06 -0.58", "N 0.49 1.73 -1.54", "C -1.25 3.46 -0.42", "C 1.26 -2.08 -0.27", "C 2.46 -2.83 -0.11", "C 2.49 -0.02 -0.30", "C 3.69 -0.71 -0.04", "C 1.41 2.22 -0.77", "C 2.50 1.41 -0.31", "C 0.01 4.22 -0.42", "C 1.29 3.59 -0.41", "C 3.69 -2.13 -0.04", "C 3.70 2.12 -0.01", "C -3.73 -0.72 0.27", "C -3.72 -2.14 0.25", "C -2.48 -2.83 0.14", "C -2.53 -0.04 0.08", "N -1.37 -0.73 -0.07", "C -3.71 2.11 0.13", "C -2.50 1.39 -0.08", "C -0.01 -4.21 -0.04", "C -1.28 -2.09 -0.02", "C -0.01 -2.77 -0.15"]}, "notes_on_the_results": {"doubts": ["The program couldn't confirm that the top is a first-order saddle.", "A fresh run at the landing from above ended 0.07 eV over the relaxation's electronic state. The lower energy is given, and the other runs there started from the fresh one."]}, "run_times": ["relaxation with r²SCAN+rVV10 in our DFT code (2 atoms): 4 s on 8 vCPUs (AMD EPYC).", "starting structures, relaxed by the learned potential PET-MAD-S 1.6 (71 atoms): 63 s on 4 vCPUs (AMD EPYC).", "r²SCAN+rVV10 relaxations in our DFT code, with searches for lower electronic states, 9 runs (71 to 72 atoms): 128 to 316 s each on 16 vCPUs (AMD EPYC, Intel Xeon).", "a search for resting places and paths, by the learned potential PET-MAD-S 1.6 (72 atoms): 431 s on 8 vCPUs (AMD EPYC).", "r²SCAN+rVV10 climbing elastic band in our DFT code, with a search for lower electronic states at its top, 3 runs (72 atoms): 1,542 to 2,044 s each on 16 vCPUs (AMD EPYC).", "single points in our DFT code, with searches for lower electronic states, by r²SCAN+rVV10, rev-vdW-DF2, RPBE, 6 runs (1 to 72 atoms): 82 to 738 s each on 16 vCPUs (AMD EPYC, AMD EPYC 9755, Intel Xeon 6975P-C).", "HSE06+rVV10 single point in our DFT code, started from r²SCAN+rVV10's, with searches for lower electronic states, 4 runs (1 to 72 atoms): 18 to 51 s each on one H200.", "single points in our DFT code, with searches for lower electronic states, by r²SCAN+rVV10 (71 atoms): 221 s on 16 vCPUs (Intel Xeon).", "r²SCAN+rVV10 relaxation of the solid metal in our DFT code (2 atoms): 41 s on 8 vCPUs (Intel Xeon)."]}